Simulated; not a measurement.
{"title": "Ge in place of Al, by its depth in AlN(11-20)", "sort": "surface segregation", "process": "epitaxy on AlN from the vapour, or its doping, pretreatment or contamination", "equation": "Ge (deep) + Al (shallow) → Ge (shallow) + Al (deep)", "surface": "AlN(11-20): the unreconstructed a-plane. It is clean.", "series": [{"series": "surface segregation, as the dopant changes (its sublattice: cation sites; crystal: AlN; face: (11-20); cover: none)", "what_changes": "the dopant", "here": "Ge"}, {"series": "surface segregation, as the crystal changes (dopant: Ge; its sublattice: cation sites; face: (11-20); cover: none)", "what_changes": "the crystal", "here": "AlN"}, {"series": "surface segregation, as the face changes (dopant: Ge; its sublattice: cation sites; crystal: AlN; cover: none)", "what_changes": "the face", "here": "(11-20)"}], "method": {"slab": "The slab has 8 atomic layers, and was built at the bulk's r²SCAN+rVV10 lattice constants. Its lowest layer is held, as is the underside's ending of H. The top's reconstruction and cover were chosen, and weren't tested against others. The dopant was relaxed from the lattice's sites, and from those with four neighbours in the lattice also with one bond stretched. No other form, such as an interstitial, was searched for. For this record DFT relaxed all but the 32 held atoms of the slab's 144 (Al₆₃GeN₆₄H₁₆), in a periodic cell of 10.75 by 9.95 Å at 90° (1.07 nm²) that is 25 Å high. Any DFT that went into making the slab beforehand, as for its lattice constants, was done in our DFT code, another plane-wave PAW code.", "dft": "Plane-wave PAW DFT in VASP 6.6.1, with a cutoff of 500 eV, a 2×2 mesh of k-points shifted from Γ by 0.5 and 0.5 of a step, Gaussian smearing of 0.02 eV and a dipole correction. The PAW datasets are VASP's Al, Ge_d, H_GW and N_GW_new, whose projectors are applied in real space on slabs. Structures were converged on r²SCAN+rVV10's own forces, to 0.03 eV/Å unless a doubt says otherwise, by our optimiser, in which a learned potential only chooses the next point. Each energy is then a single point from a fresh start, with its total moment held at a whole number. Where a closed shell on a slab had orbitals that polarise easily, or a narrow gap, a start with opposed moments was tried too, and a triplet if that won, if the gap was narrow or, in r²SCAN+rVV10, if one atom had filled and empty levels close together. A molecule with a small gap was tried at other total moments. Other methods began from r²SCAN+rVV10's moments, and on a slab kept an open shell's total. The lowest state is given, and that search can miss a lower one. The values in HSE06-D3(BJ), rev-vdW-DF2 and RPBE are such single points on r²SCAN+rVV10's structures, and not those methods' own minima or saddles. RPBE has no dispersion term, so can put a state that dispersion binds, as it does a large adsorbed molecule, far too high. Short launches in RPBE start each run, seed its spins, and print the charges of r²SCAN+rVV10's orbitals, which they then hold still. Their energies and forces, of which VASP can warn, aren't used.", "search": "Each slab was relaxed by DFT from the built lattice, with no search for rebuilt forms, so a lower form may exist."}, "known_errors": ["This sort of step missed our check against measurements. Against 6 measured segregation enthalpies on Si(001) and Ge(001), r²SCAN+rVV10 was off by 0.29 eV on average (53% of their mean size), and too low in 4. On the same structures the error was 0.30 eV (53%) in HSE06-D3(BJ), 0.26 eV (47%) in rev-vdW-DF2, 0.28 eV (51%) in RPBE. Of 9 differences over 0.3 eV between those cases, r²SCAN+rVV10 had the right sign in 8, and was off by 0.39 eV (72%) on average. The references are all one laboratory's, from growth that may not have reached equilibrium, and no compound was checked. These checks, and any counts of repeated searches, are from calculations in our DFT code, another code. On our DFT code's structures for 81 cases, VASP's barriers and energies differed from that code's by a mean 0.016 eV in r²SCAN+rVV10 (1.4% of their mean size), by 0.009 eV or less in HSE06-D3(BJ) and RPBE (under 1%), and by 0.031 eV in rev-vdW-DF2 (3%). In the 38 quickest of 64 cases that were repeated whole, r²SCAN+rVV10's values differed by a median 0.013 eV (1%). But three of those searches ended with another path or site, and had values up to fourfold, or 1.5 eV, apart.", "In our DFT code, a finer k-mesh moved barriers and reaction energies by under 0.01 eV on average (under 1%), and by 0.17 eV at most.", "Segregation energies can depend more on the k-mesh than that average, where the dopant gives a carrier. A dopant can also give its carrier to the surface's own states, and its energy then needn't have levelled off by the deep reference's layer. Those tests were in our DFT code.", "Energies are electronic ones, extrapolated to no smearing, with no zero-point, thermal or entropy terms and no spin–orbit coupling. They hold for this slab and coverage, and the slab's size wasn't varied for this case."], "doubts": ["Some of these results are doubtful; see the notes after them."], "values": [{"quantity": "segregation energy to the top atomic layer", "definition": "The neutral slab's energy with the Ge atom there, less that with it in the fifth atomic layer, so it's negative where the shallower site is favoured. There is one Ge atom to 107 Å² of the face, so neither state is the dilute bulk's.", "eV": {"r²SCAN+rVV10": -2.3, "HSE06-D3(BJ)": -2.31, "rev-vdW-DF2": -2.2, "RPBE": -2.24}, "agreement": "The slab's 3 methods with dispersion agree on the sign, and span 0.11 eV, or 5% of r²SCAN+rVV10's value. RPBE, without dispersion, has the same sign as r²SCAN+rVV10."}, {"quantity": "segregation energy to the second atomic layer", "definition": "As for the value before, at this site.", "eV": {"r²SCAN+rVV10": -0.7, "HSE06-D3(BJ)": -0.73, "rev-vdW-DF2": -0.66, "RPBE": -0.67}, "agreement": "The slab's 3 methods with dispersion agree on the sign, and span 0.07 eV, or 10% of r²SCAN+rVV10's value. RPBE, without dispersion, has the same sign as r²SCAN+rVV10."}, {"quantity": "segregation energy to the third atomic layer", "definition": "As for the value before, at this site.", "eV": {"r²SCAN+rVV10": -0.51, "HSE06-D3(BJ)": -0.51, "rev-vdW-DF2": -0.47, "RPBE": -0.48}, "agreement": "The slab's 3 methods with dispersion agree on the sign, and span 0.04 eV, or 8% of r²SCAN+rVV10's value. RPBE, without dispersion, has the same sign as r²SCAN+rVV10."}, {"quantity": "segregation energy to the fourth atomic layer", "definition": "As for the value before, at this site.", "eV": {"r²SCAN+rVV10": -0.21, "HSE06-D3(BJ)": -0.21, "rev-vdW-DF2": -0.19, "RPBE": -0.19}, "agreement": "The slab's 3 methods with dispersion agree on the sign, and span 0.02 eV, or 10% of r²SCAN+rVV10's value. RPBE, without dispersion, has the same sign as r²SCAN+rVV10."}], "notes": ["HSE06-D3(BJ)'s exact exchange is on VASP's coarser grid (PRECFOCK = Fast). "], "states": {"about": "All of these are r²SCAN+rVV10's, unless a key names another method. An atom's number is its place in the cell, and a bonded neighbour is any atom within about 1.3 times the sum of the covalent radii, which at a saddle can be a mere contact. An atom's moment is that within its Voronoi cell. A slab's gap and edges are those of the whole thin slab at its k-points, surface states and underside included, so they aren't the material's own. Those points omit Γ, so they can overstate even the slab's gap, and serve only to compare states. The dipole is the whole cell's, and is positive where its positive end is on top. Bader's charges are from VASP's smooth valence density, in basins that critic2 found, and in tests lay up to 0.23 e from those of our DFT code (about 6% of Si's, and 10% of H's). ", "each": [{"state": "Ge in the top atomic layer", "formula": "Al₆₃GeN₆₄H₁₆", "forms_relaxed_by_dft": 1, "bonded_neighbours_Å": {"Ge10": "N12 1.84, N7 1.87, N24 1.98"}, "bader_charges_e": {"Ge10": 1.47}, "moments_muB": {"cell": 1.0, "Ge10": 0.57, "N12": 0.12, "N7": 0.11}, "gap_eV": {"r²SCAN+rVV10": 1.6, "HSE06-D3(BJ)": 2.23}, "band_edges_from_the_vacuum_eV": {"r²SCAN+rVV10": {"highest_filled": -4.87, "lowest_empty": -3.27}, "HSE06-D3(BJ)": {"highest_filled": -5.21, "lowest_empty": -2.98}}, "dipole_e_Å": 0.7, "positions_Å": "N7 4.51 4.38 18.12; Ge10 6.26 5.01 18.26; N12 6.24 6.84 18.10; N24 7.17 4.39 16.61"}, {"state": "Ge in the second atomic layer", "formula": "Al₆₃GeN₆₄H₁₆", "forms_relaxed_by_dft": 2, "bonded_neighbours_Å": {"Ge22": "N4 1.81, N24 1.89, N20 1.89, N36 1.91"}, "bader_charges_e": {"Ge22": 2.02}, "moments_muB": {"cell": 1.0, "Al5": 0.66}, "gap_eV": {"r²SCAN+rVV10": 0.91, "HSE06-D3(BJ)": 1.29}, "band_edges_from_the_vacuum_eV": {"r²SCAN+rVV10": {"highest_filled": -3.37, "lowest_empty": -2.46}, "HSE06-D3(BJ)": {"highest_filled": -3.51, "lowest_empty": -2.22}}, "dipole_e_Å": 0.46, "positions_Å": "N4 6.26 1.89 18.12; N20 8.92 1.91 16.60; Ge22 7.13 2.49 16.66; N24 7.17 4.37 16.60; N36 6.28 1.91 15.05"}, {"state": "Ge in the third atomic layer", "formula": "Al₆₃GeN₆₄H₁₆", "forms_relaxed_by_dft": 2, "bonded_neighbours_Å": {"Ge42": "N24 1.85, N39 1.88, N44 1.89, N56 1.90"}, "bader_charges_e": {"Ge42": 2.01}, "moments_muB": {"cell": 1.0, "Al10": 0.65}, "gap_eV": {"r²SCAN+rVV10": 0.96, "HSE06-D3(BJ)": 1.35}, "band_edges_from_the_vacuum_eV": {"r²SCAN+rVV10": {"highest_filled": -3.41, "lowest_empty": -2.45}, "HSE06-D3(BJ)": {"highest_filled": -3.56, "lowest_empty": -2.21}}, "dipole_e_Å": 0.31, "positions_Å": "N24 7.17 4.38 16.60; N39 4.49 4.39 15.05; Ge42 6.28 4.98 15.09; N44 6.28 6.87 15.04; N56 7.16 4.40 13.51"}, {"state": "Ge in the fourth atomic layer", "formula": "Al₆₃GeN₆₄H₁₆", "forms_relaxed_by_dft": 2, "bonded_neighbours_Å": {"Ge54": "N36 1.85, N52 1.88, N56 1.88, N68 1.89"}, "bader_charges_e": {"Ge54": 2.02}, "moments_muB": {"cell": 1.0, "Al10": 0.64}, "gap_eV": {"r²SCAN+rVV10": 0.76, "HSE06-D3(BJ)": 1.12}, "band_edges_from_the_vacuum_eV": {"r²SCAN+rVV10": {"highest_filled": -3.27, "lowest_empty": -2.51}, "HSE06-D3(BJ)": {"highest_filled": -3.38, "lowest_empty": -2.26}}, "dipole_e_Å": 0.1, "positions_Å": "N36 6.29 1.90 15.04; N52 8.95 1.91 13.50; Ge54 7.17 2.51 13.52; N56 7.17 4.39 13.50; N68 6.29 1.91 11.96"}, {"state": "Ge in the fifth atomic layer", "formula": "Al₆₃GeN₆₄H₁₆", "forms_relaxed_by_dft": 2, "bonded_neighbours_Å": {"Ge74": "N56 1.86, N71 1.87, N76 1.88, N88 1.89"}, "bader_charges_e": {"Ge74": 2.02}, "moments_muB": {"cell": 1.0, "Al10": 0.63}, "gap_eV": {"r²SCAN+rVV10": 0.73, "HSE06-D3(BJ)": 1.08}, "band_edges_from_the_vacuum_eV": {"r²SCAN+rVV10": {"highest_filled": -3.26, "lowest_empty": -2.53}, "HSE06-D3(BJ)": {"highest_filled": -3.37, "lowest_empty": -2.29}}, "dipole_e_Å": -0.09, "positions_Å": "N56 7.16 4.39 13.48; N71 4.49 4.40 11.95; Ge74 6.27 4.99 11.96; N76 6.27 6.87 11.94; N88 7.15 4.40 10.40"}]}, "notes_on_the_results": {"doubts": ["In the deep reference an unpaired carrier is trapped on Al10, 6.3 Å from the dopant. So that is no neutral dopant in the bulk, and each value depends on the reference's depth, through the two charges' attraction."]}, "run_times": ["r²SCAN+rVV10 relaxation in VASP, with the learned potential PET-MAD choosing the steps, 9 runs (144 atoms): 1,632 to 6,083 s each on 32 vCPUs (AMD EPYC).", "r²SCAN+rVV10 single point in VASP, after a rough start in RPBE, 9 runs (144 atoms): 425 to 1,286 s each on 32 vCPUs (AMD EPYC, Intel Xeon).", "rev-vdW-DF2 single point in VASP, after a rough start in RPBE, 5 runs (144 atoms): 390 to 707 s each on 32 vCPUs (AMD EPYC, Intel Xeon).", "RPBE single point in VASP, after a rough start in RPBE, 5 runs (144 atoms): 314 to 386 s each on 32 vCPUs (AMD EPYC, Intel Xeon).", "HSE06-D3(BJ) single point in VASP, after a rough start in RPBE, 5 runs (144 atoms): 3,852 to 8,330 s each on 32 vCPUs (AMD EPYC)."]}